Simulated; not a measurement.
{"material": "amorphous B₄₆Si₃₁Zr₂₃ oxide", "nominal_atomic_percent": {"B": 16.61, "O": 63.9, "Si": 11.19, "Zr": 8.3}, "how_its_cells_were_made": "The learned potential PET-MAD-S 1.6 cooled 6 melts of about 97 atoms (starting temperature 4100 to 4400 K) at 110 to 120 K/ps, with its pressure corrected to DFT's, to 45% of their starting temperature, and then to 300 K in a few ps. VASP, in r²SCAN+rVV10 without spin, then relaxed each glass's atoms and volume at 0 K. Springs kept the hot anions from pairing. So fast a quench leaves more disorder than a real glass has, and the composition may really crystallise or unmix.", "cell": "Number 3 of 6. One cell's values scatter about the glass's.", "atoms_in_the_cell": {"B": 16, "O": 62, "Si": 11, "Zr": 8}, "structure": {"method": "A learned potential's quench, last relaxed in r²SCAN+rVV10 by our DFT code.", "cubic_cell_side_angstrom": 10.726, "positions_angstrom": {"B": [[10.08, 4.72, 2.9], [4.69, 1.04, 1.94], [2.02, 8.24, 6.73], [7.32, 0.7, 10.58], [3.37, 1.36, 8.0], [4.79, 0.8, 10.17], [4.33, 8.4, 6.05], [1.87, 8.94, 3.18], [0.59, 10.23, 6.4], [0.1, 9.52, 10.06], [10.19, 4.27, 8.51], [0.14, 0.79, 0.85], [6.02, 5.75, 4.24], [6.54, 2.97, 7.85], [7.89, 0.76, 7.78], [7.52, 5.0, 6.01]], "O": [[10.48, 8.21, 10.09], [0.38, 3.65, 7.67], [0.63, 0.81, 6.7], [9.99, 8.52, 2.71], [1.39, 7.86, 3.95], [0.68, 10.21, 9.06], [1.69, 2.13, 4.11], [0.23, 3.67, 2.52], [7.3, 2.08, 3.77], [4.79, 8.35, 1.2], [8.82, 4.44, 3.24], [8.04, 6.99, 1.2], [9.03, 0.94, 8.43], [6.9, 3.41, 9.09], [7.71, 8.97, 5.4], [9.71, 7.22, 5.02], [3.93, 0.87, 9.12], [8.01, 5.18, 7.24], [0.77, 5.54, 0.01], [10.71, 5.92, 2.93], [10.01, 5.63, 8.57], [7.34, 10.27, 7.59], [4.05, 2.28, 4.71], [2.31, 5.22, 8.39], [2.45, 2.44, 8.2], [10.12, 9.61, 6.14], [7.19, 1.86, 7.24], [7.77, 10.19, 0.04], [1.81, 9.55, 6.25], [5.62, 3.48, 7.01], [2.4, 3.96, 5.98], [5.91, 5.35, 0.75], [1.93, 10.19, 3.7], [5.1, 2.33, 2.08], [7.83, 3.74, 5.49], [2.74, 7.74, 10.23], [6.84, 5.95, 5.36], [5.48, 8.64, 6.75], [5.63, 6.84, 3.55], [9.83, 2.31, 4.37], [5.86, 0.25, 5.46], [4.21, 8.97, 4.78], [3.26, 6.25, 1.65], [8.27, 4.47, 0.39], [7.55, 6.41, 9.48], [10.47, 10.21, 0.54], [8.09, 1.83, 0.19], [5.67, 4.46, 3.91], [7.29, 9.36, 2.56], [1.06, 7.6, 7.4], [9.53, 3.33, 9.23], [6.13, 0.95, 9.93], [3.3, 7.74, 6.62], [3.52, 0.82, 6.78], [4.33, 0.55, 0.7], [2.32, 8.71, 1.91], [8.77, 7.71, 7.46], [4.59, 0.15, 3.01], [0.51, 1.66, 10.64], [0.08, 1.05, 2.21], [2.94, 4.34, 3.37], [3.18, 3.73, 0.78]], "Si": [[8.53, 6.34, 8.23], [7.38, 5.85, 0.3], [9.11, 8.37, 6.01], [0.3, 2.17, 3.3], [8.14, 3.22, 10.12], [2.79, 3.3, 4.56], [6.57, 9.74, 6.27], [3.3, 7.76, 1.01], [10.59, 7.42, 3.67], [8.45, 3.11, 4.11], [2.04, 3.92, 7.56]], "Zr": [[0.22, 1.4, 8.6], [8.69, 8.86, 1.25], [5.99, 2.33, 5.29], [1.27, 6.82, 9.28], [1.81, 4.85, 1.46], [4.72, 4.3, 1.96], [5.52, 8.8, 2.96], [3.38, 0.16, 4.84]]}}, "density": {"method": "The volume that VASP's r²SCAN+rVV10 gave after the learned potential's quench.", "known_error": "It was 4% from the measured density (root mean square) in 45 oxide glasses and dense films.", "g_per_cm3": 2.97}, "thermal_conductivity": {"method": "Calculated by the harmonic theory of Allen and Feldman, in r²SCAN+rVV10 without spin, by our plane-wave PAW DFT code. That relaxed the cell's atoms again at its volume, to 0.003 eV/Å, and found its force constants by perturbation theory, at 500 eV and Γ. They were interpolated to 4×4×4 wavevectors, with the long-ranged forces of the Born charges. A mode's diffusivity sums its couplings to the others by the heat flux, and we gave that sum's delta function a Gaussian's standard deviation of 1.6 meV, which is four spacings of the lower half of the modes. The modes have Bose–Einstein statistics, and the structure is frozen at every temperature. Anharmonicity, the long free paths of sound waves, any electrons' heat and a film's interfaces are left out.", "known_error": "It usually reads low, and it failed its check on films. For about 55 bulk oxide glasses at room temperature, it gave a median 0.8 of the measured value, and 0.65 to 1.1 for eight in ten. About a quarter of those were measured as diffusivities, which we multiplied by our own heat capacities. For 19 oxide and nitride films the median was 0.8 too, but that range was 0.5 to 1.6, and it predicted the changes between one laboratory's films no better than assuming none. In–Zn and In–Ga–Zn oxides read 0.45 to 0.75, and no oxide of Hf or Zr could be checked. Other temperatures are nearly unchecked, and the cold values can be much lower still, as Si₃N₄'s was at 100 K.", "cautions": ["Some of these results are doubtful; see the notes after them."], "at_300_k_w_per_m_k": 0.671, "along_x_y_and_z_at_300_k_w_per_m_k": [0.688, 0.673, 0.652], "by_temperature_w_per_m_k": {"100 K": 0.373, "150 K": 0.491, "200 K": 0.57, "250 K": 0.627, "300 K": 0.671, "400 K": 0.735, "500 K": 0.778, "600 K": 0.808}, "notes_on_the_results": {"cautions": ["In this cell, some interpolated modes away from Γ are imaginary, and are left out."]}}, "dielectric_response": {"method": "Perturbation theory in r²SCAN+rVV10 by our DFT code, on a shifted 2×2×2 mesh, with the ions' part from the harmonic modes at Γ. One soft mode can dominate that part in a cell.", "known_error": "These weren't themselves checked against measurements. In 356 oxide cells both constants were a median 2% above those of a method in VASP, whose static constant erred by about 25% against measured oxides. That one was 1.6 to 1.8 times too high for five of nine films with much La or Zr, and only 0.4 to 0.6 of the four highest measured constants, those of Nb₂O₅, SrTa₂O₆, LaLuO₃ and a bismuth borate.", "electronic_dielectric_constant": 2.77, "static_dielectric_constant": 7.5, "mean_born_charges_e": {"B": 2.38, "O": -1.82, "Si": 3.45, "Zr": 4.61}}, "run_times": ["r²SCAN+rVV10 relaxation, perturbation theory with a field and Allen–Feldman sums in our DFT code (97 atoms): 413 s on 16 vCPUs (AMD EPYC)."]}